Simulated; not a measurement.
{"formula": "AgInGa", "space_group": "F-43m", "property": "orbital make-up of the electronic states", "method": {"name": "r²SCAN, with Löwdin's projections of the states", "program": "our DFT code", "known_error": "In our tests on 61 crystals, our DFT code and VASP agreed within 0.05 eV on a centre and 1 point on a share nine times in ten, but another choice of orbitals often changes a share by 10 to 60% of itself, and typically moves a centre by 0.1 eV, or by 0.3 for an early metal's d and 0.7 for a metal's p."}, "notes": ["Our DFT code projects the states on free atoms' orbitals, made orthogonal by Löwdin's method, and our own script averages over energy, so counts and shares are approximate.", "A shell's centre is the mean energy of the middle 80% of its filled states, over all its element's atoms, and its marks are the means around their 10% and 90% points. Its count includes its share of the bonds, so a formally empty shell has one too.", "Energies are from the Fermi level, and states are counted down to −12 eV, or −17 for In 5s, In 5p, Ga 4s and Ga 4p. A shell may have gaps between its marks, so its centre is a mean and needn't be a level. Weight in a distant band can pull a mark far out, and the centre too.", "Densities of states are of both spins, and are converged to about 5%, except beside narrow peaks and in dips. Those at the Fermi level are averaged over about 0.1 eV, so beside a steep edge they take in its tail.", "The rest of the states lies in shells that aren't named, such as most elements' outer s, or in no orbital, as between the atoms. Most metals' empty p shells aren't projected on, so their neighbours' counts and shares take in part of that weight.", "These states are calculated without spin–orbit coupling, which would split In 5p."], "structure": {"cell": {"a": 6.402}, "sites": [["Ag", "4a", 0, 0, 0], ["In", "4c", 0.25, 0.25, 0.25], ["Ga", "4d", 0.75, 0.75, 0.75]], "relaxed_in": "r²SCAN", "starting_structure": "a calculated one from the Open Quantum Materials Database"}, "values": {"filled_shells": {"Ag 4d": {"electrons_per_atom": 9.7, "centre_eV": -5.65, "lower_mark_eV": -6.5, "upper_mark_eV": -4.7}, "In 5s": {"electrons_per_atom": 1.2, "centre_eV": -5.42, "lower_mark_eV": -8.5, "upper_mark_eV": -1.3}, "In 5p": {"electrons_per_atom": 1.9, "centre_eV": -3.45, "lower_mark_eV": -7.7, "upper_mark_eV": -0.6}, "Ga 4s": {"electrons_per_atom": 1.4, "centre_eV": -5.8, "lower_mark_eV": -8.6, "upper_mark_eV": -1.3}, "Ga 4p": {"electrons_per_atom": 2.1, "centre_eV": -3.13, "lower_mark_eV": -7.1, "upper_mark_eV": -0.5}}, "states_at_the_fermi_level_per_eV_per_atom": 0.33, "mean_states_per_eV_per_atom_in_ranges_from_the_fermi_level": {"−1.5 to 0 eV": 0.37, "−0.3 to 0 eV": 0.34, "0 to 0.3 eV": 0.33, "0 to 1.5 eV": 0.34}, "shares_at_the_fermi_level_percent": {"Ga 4p": 39, "In 5p": 33, "In 5s": 8, "Ga 4s": 8, "Ag 4d": 5, "the rest": 7}, "states_at_the_fermi_level_per_eV_per_atom_of_its_element": {"Ag 4d": 0.054, "In 5s": 0.083, "In 5p": 0.33, "Ga 4s": 0.076, "Ga 4p": 0.38}}, "ground_state": {"method": "r²SCAN", "program": "our DFT code", "energy_above_hull_meV_per_atom": 68, "magnetic_order": "none"}, "notes_on_the_results": {"notes": ["Within 1.5 eV of the Fermi level the density of states, per eV and atom and averaged over about 0.1 eV, is highest (0.42) at the lower end of that range. Within 1.5 eV of the Fermi level it is lowest (0.32) at +1.35 eV."]}, "run_times": {"this_property": ["Our DFT code, r²SCAN single point with density of states (3 atoms, 10×10×10 k-mesh, 18×18×18 k-mesh for the density of states): 15 s on 4 vCPUs (AMD EPYC)."]}}